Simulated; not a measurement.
{"film": "amorphous In–Ga–Zn oxide (In:Ga:Zn = 1:3:2)", "defect": "an added H₂ molecule", "series": "H₂ molecules in amorphous In–Ga–Zn oxide (In:Ga:Zn = 1:3:2), from site to site", "method": "Plane-wave PAW DFT in our DFT code, at the one k-point (¼, ¼, ¼) and at the film's own fixed lattice. r²SCAN found the structures, with the middle of a smooth cutoff at 330 eV in the searches and then at 540 eV. HSE06, DD-PBE0 and HISS are single points at those structures, at 510 eV. DD-PBE0 has 1/ε∞ = 0.294 of exact exchange, by the film's calculated ε∞, and HISS is a double range-separated hybrid. An even number of electrons was relaxed without spin, and then tested for a lower magnetic state in r²SCAN, but in the hybrids only at saddles with a narrow gap. \"HSE06, relaxed\" is no single point, but has each structure converged again in HSE06. At each charge DFT relaxed starting structures about the site, and for a full shell that stayed there a learned potential proposed more. The lowest form at the site was taken, which needn't be the lowest in the cell. Where hops were searched, it then settled, step by step, into any lower minimum that it reaches with its electrons kept, either over less than 0.2 eV or, if that minimum is no hop away, by a way no higher than its lowest hop. Values are for the settled form unless they say otherwise. Only intact H₂ was searched, and a split pair may lie lower. Its turning is treated as a harmonic vibration, which is crude in a wide void. A formation energy has the Fermi level at the conduction edge, counts O from ½O₂ and H from ½H₂ at rest, and has Kumagai and Oba's correction for a charge's images. A level (q/q′) is the Fermi level at which those charges tie. Levels are counted from the same method's conduction edge in the perfect cell, with its atoms at rest, so a negative one is in the gap and a positive one in the band. That edge is at Γ, from a 2×2×2 mesh. Electrons that spread over more than a quarter of the atoms are the band's, and give no value. Atoms' shares and charges, lengths and harmonic wavenumbers are r²SCAN's. A free energy adds the ideal gas and three modes for each atom that comes or goes, and no other change in the film's vibrations or edges. To see whether the glass itself had relaxed, each full shell's form was undone, with any missing O put back in the best of up to 25 holes. A form one hop away wasn't, and may include such a gain. It's the end of one of the lowest few hops, and others may end lower. In, Ga and Zn count as bonded to O within 2.65, 2.35 and 2.5 Å, and to H within 2.45, 2.2 and 2.25. A bond to O is broken or made if it passes that by 0.15 Å on both sides. Coordinates are in Å from the O, the vacant site, the H or the middle of two H.", "film's_making": "The film is modelled by 8 cubic, periodic and stoichiometric cells of 168 atoms, with no surface and no hydrogen of their own. A learned potential cooled each from a melt, at 10 K/ps from 1,900 to 700 K, at no pressure. r²SCAN relaxed the cells to zero pressure, though a cube keeps a shear stress of about 1 GPa, and aged them: it put a vacancy (neutral, and +2) or a proton at each O, or a hydride beside each metal atom, relaxed, undid that and relaxed again, and kept any form that was over 0.04 eV lower with no O–O or metal–metal bond. A wider search can still find lower ones. A sputtered or ALD film isn't made so, and its structure may differ.", "known_errors": "At 34 sites r²SCAN's search was repeated with twice the effort and another seed. Of their 60 forms, 49 kept their energy within 0.05 eV. Seven came out lower, by up to 0.4 eV (about 30% of r²SCAN's gap), and four higher, by up to 0.75. Forms in five compositions were relaxed again in cells eight times as large, in r²SCAN at the lower cutoff and with no new search. Some bare vacancies then gave their electrons to the band, and fell by 0.4 to 1.5 eV (30% of r²SCAN's gap or more), so the small cell can hold forms that a film wouldn't. They were all three neutral ones whose filled level lay within 0.3 eV of the conduction edge, three of 13 from there to 0.7, and seven of nine at +1 within 0.6, but none of 13 deeper forms. With electrons kept at the defect, 39 levels moved by 0.05 eV (root mean square; 4% of that gap), and 81 formation energies by 0.06, but 20 others, in which more than five atoms move over 0.5 Å, by 0.18 (15%). At the same structures, 16 r²SCAN levels differed in VASP by 0.04 eV, and 40 formation energies by 0.07 (root mean squares; 3 and 5% of the gap). From each method's conduction edge, 29 levels lay on average 0.57 eV higher in r²SCAN than in the RPA with G₀W₀'s edge, and 0.40 higher in HSE06 (19 and 14% of G₀W₀'s gap). DD-PBE0's and HISS's differed from the RPA's by 2 and 5% of it (root mean squares), though their gaps are 17% wider.", "lab_check": "We found no measured energy of H₂ in such a film, so that is unchecked. In crystalline ZnO, r²SCAN's harmonic H–H stretch was 1.4% under the one that measured lines imply.", "cell": {"atoms": "In12 Ga36 Zn24 O96", "side_Å": 12.78, "film's_density_g/cm³": 5.48}, "site": "cell 3, site 118, an O that was chosen beside its cell's widest void", "cell's_gap_eV": {"r²SCAN": 1.78, "HSE06": 2.94, "DD-PBE0": 4.08, "HISS": 3.87, "HSE06, relaxed": 3.0}, "charges": [{"charge": "0", "starting_structures": "33, of which 4 went to another place or bonding", "hydrogen_is": "H₂", "hydrogen": [{"nearest_O_Å": 2.516, "other_H_Å": 0.749, "Bader_charge_e": 0.02}, {"nearest_O_Å": 2.294, "other_H_Å": 0.749, "Bader_charge_e": -0.03}], "from_the_chosen_site_Å": 2.87, "film's_change": {"furthest_move": "Zn by 0.52 Å", "move_over_0.5_Å": "1 Zn", "bonds_broken": "1 Ga–O", "bonds_made": "1 Zn–O"}, "atoms_within_3.5_Å_xyz": "H -0.30 0.04 0.23; H 0.30 -0.04 -0.23; Ga -1.43 -1.11 -1.85; O 2.26 0.07 -1.41; O -0.48 -1.37 2.30; O -2.33 0.41 -1.36; Ga 1.54 -1.89 1.41; O 2.19 -0.21 1.90; O -0.78 2.80 0.06; Zn 2.82 0.75 0.28; Ga -1.55 2.08 -1.41; O 0.10 -0.79 -2.85; O -1.94 -2.34 -0.57; O 0.64 -3.01 0.30; Ga 1.23 0.73 -2.82; O -0.19 1.96 -2.62; Zn -1.22 -2.87 1.12; Ga -2.14 -0.53 2.60; O -2.78 0.94 1.78; In 1.32 1.40 2.85; O 2.18 2.45 1.11", "H's_wavenumbers_cm⁻¹": [4288, 597, 479, 406, 332, 258], "formation_energy_eV": {"r²SCAN": 0.08, "HSE06": 0.22, "DD-PBE0": 0.21, "HISS": 0.18, "HSE06, relaxed": 0.22}, "to_add_for_a_free_energy_eV": {"for its H, against 0.05 bar of H₂": {"100 °C": 0.59, "250 °C": 0.8, "400 °C": 1.0}}}], "note_on_the_runs": "A run of rough relaxations has up to four, with the time of all and the steps of the longest.", "run_times": ["rough r²SCAN relaxations of a search, in our DFT code, 12 runs (168 to 170 atoms): 55 to 651 s each on 8 vCPUs (AMD EPYC, Intel Xeon).", "relaxations with a learned potential, and not DFT (170 atoms): 6 s on one shared H100.", "r²SCAN relaxation and single point, in our DFT code, 3 runs (168 to 170 atoms): 162 to 256 s each on 8 vCPUs (AMD EPYC).", "single points in HSE06, DD-PBE0, HISS, with the search for lower states, in our DFT code, 2 runs (168 to 170 atoms): 37 to 39 s each on one H200.", "HSE06 relaxation and single point, in our DFT code, 2 runs (168 to 170 atoms): 19 to 31 s each on one H200.", "r²SCAN force constants by finite differences, in our DFT code (170 atoms): 402 s on 8 vCPUs (AMD EPYC).", "the molecule H₂ in each method, in our DFT code (2 atoms): 68 s on one H200.", "single points in r²SCAN, HSE06, DD-PBE0, HISS, with the search for lower states, in our DFT code (168 atoms): 130 s on one H200.", "single points in HSE06, with the search for lower states, in our DFT code (168 atoms): 36 s on one H200."]}